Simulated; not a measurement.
{"formula": "NaF", "space_group": "Fm-3m", "property": "the elastic constants, and the bulk, shear and Young's moduli", "method": {"name": "small strains, starting from the crystal as relaxed in r²SCAN+D4", "program": "our DFT code", "run_in": "r²SCAN+D4", "as_run": ["Our DFT code strained the relaxed crystal, in r²SCAN+D4."], "in_general": "The cell is strained slightly along each independent direction, its atoms are relaxed, and the elastic constants are read from the stresses, in the ground state's own method and magnetic order. The moduli are Hill's means for a dense polycrystal at 0 K. They say how a perfect crystal gives at first, and nothing of when it yields or breaks. Our DFT code, VASP or ABINIT gives the forces and stresses, and our own scripts fit the constants to them. Outside our DFT code they also relax the atoms, and they correct VASP's stress for its cutoff."}, "notes": ["Our DFT code strained the relaxed crystal, in r²SCAN+D4."], "structure": {"cell": {"a": 4.586}, "sites": [["Na", "4a", 0, 0, 0], ["F", "4b", 0.5, 0.5, 0.5]], "relaxed_in": "r²SCAN+D4", "starting_structure": "a measured one from the Crystallography Open Database"}, "values": {"bulk_modulus_in_GPa": 55, "shear_modulus_in_GPa": 36, "Young's_modulus_in_GPa": 89}, "notes_on_the_results": {"notes": ["Elastic constants in GPa (atoms relaxed under strains of about 1%): C₁₁ = 121, C₁₂ = 22.2, C₄₄ = 28.9.", "A polycrystal, by Hill's mean: bulk modulus 55.3 GPa, shear modulus 36.0 GPa, Young's modulus 88.6 GPa, Poisson's ratio 0.23.", "A scan of these strained cells with the program dftd4 found no sharp step in D4."]}, "run_times": {"this_calculation": ["Our DFT code, r²SCAN+D4 relaxation in a fixed cell for the elastic constants, 3 runs (2 atoms, 9×9×9 k-mesh, 1 step): 1 to 2 s each on 4 vCPUs, summing to 5 s.", "dftd4, D4 dispersion coefficients under strain (2 atoms): 1 s on 4 vCPUs (AMD EPYC).", "Together these used 24 vCPU-seconds."]}}